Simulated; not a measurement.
{"property": "migration barrier of a dopant or an impurity", "host": "Ga2O3", "host_structure": "β-phase", "guest": "F", "defect": "interstitial F", "charge": -1, "unpaired_electrons": 0, "choice_of_charge": "A rough first look in r²SCAN tried the charges +1 and −1. This one was taken as the lowest of those over part of the gap. It needn't be the stable one at a given Fermi level.", "definition": "The highest point of the lowest path that was found on which the guest can travel without end in at least one direction, counted from the defect's lowest form (a form is a relaxed local minimum), at a fixed charge and spin. As for diffusion in equilibrium, the path needn't pass through that form, though a guest that starts there has to get out of it first. The guest may take a host atom's site while that atom stays beside it (within 3.3 Å for the lowest form, unless the path has a lower one, and about 4.5 Å on the way, or 0.3 Å more in the larger cell). It leaves out the energy to form the defect, and any trapping at others.", "method": "Plane-wave PAW DFT in our DFT code, on the host's r²SCAN lattice, with the supercell fixed and all atoms free. Forms were relaxed from many starts and joined by climbing-image elastic bands, in r²SCAN at 420 eV, in 90 sites with one mean-value k-point. The search then went on from its low forms and hops in 240 sites with one mean-value k-point. In all it took 80 relaxations and 38 bands in r²SCAN. r²SCAN's barrier is from single points on the deciding structures, at 520 eV with 2×2×2 k-points. HSE06's adds to each of those the change from r²SCAN to HSE06 in the 90-site cell, where both relaxed the forms and the bands. HSE06 had no search of its own. The barrier has no spin polarisation. Single points at 420 eV, with the searches' k-points, then tested the lowest form and the highest saddle against r²SCAN's triplet and, if that lay under 2.5 eV above, against a start with opposite spins. Warnings about magnetism can come from those. A charged cell has a uniform background, and no correction, which would nearly cancel in a barrier. There is no zero-point, thermal, spin–orbit or added dispersion term.", "known_errors": "Against measured barriers of interstitials, r²SCAN missed 13 in covalent semiconductors, mostly silicon, by 0.11 eV on average (at worst 0.75 too low); 5 of H, Li and He in TiO₂, SnO₂ and In₂O₃ by 0.42 eV on average (at worst 1.15 too low); and 10 loosely measured ones, most in nitrides, by 0.43 eV on average (at worst 1.15 too low). HSE06 did about as well. None was of a halogen or in HfO₂, ZrO₂ or Al₂O₃, and a measured barrier can include trapping or be along a harder direction. The search can miss a lower form or path. A second one, with other random starts and twice the effort, moved 3 of 97 barriers by over 0.1 eV. VASP, on the same structures, came within 0.02 eV of 18 r²SCAN barriers of closed-shell defects in hosts with a gap, on average, and 0.11 at worst.", "migration_barrier_eV": {"r2SCAN": 0.54, "HSE06": 0.54}, "r2SCAN_barrier_is_for_travel": "along [0 1 0]", "directions": {"about": "These are r²SCAN's as relaxed, and those by extent count from form A. Directions and planes are in the conventional cell, and stand for their equivalents, which together may span more dimensions than one path does. All but the lowest had a lighter search, and so are upper bounds.", "r2SCAN_barriers_by_extent_of_travel_eV": {"along [0 1 0]": 0.54, "within the (0 0 1) plane": 1.39, "in all three dimensions": 1.59}}, "path": {"about": "Structures and energies here are r²SCAN's as relaxed, before the final single points, and energies count from form A. A letter stands for all of a form's copies by symmetry, and a hop may be taken either way. Up to five of the lowest forms are listed, with those on the path. Other atoms than those named may lie well off their sites.", "forms": {"A": {"r2SCAN_energy_eV": 0.0, "is": "F between the sites. Nearest to the guest are 2 Ga at 1.93 Å and 3 O at 2.27 to 2.34 Å."}, "B": {"r2SCAN_energy_eV": 1.07, "is": "F between the sites, with a displaced O atom 2.3 Å from it. Nearest to the guest are 2 Ga at 1.86 to 2.01 Å and 1 O at 2.27 Å."}, "C": {"r2SCAN_energy_eV": 1.19, "is": "F between the sites. Nearest to the guest are 3 Ga at 1.92 to 2.13 Å and 3 O at 2.23 to 2.39 Å."}, "D": {"r2SCAN_energy_eV": 1.28, "is": "F between the sites. Nearest to the guest are 2 Ga at 1.86 Å and 4 O at 2.23 to 2.28 Å."}, "E": {"r2SCAN_energy_eV": 1.29, "is": "F between the sites. Nearest to the guest are 2 Ga at 1.89 Å and 4 O at 2.23 to 2.32 Å."}}, "hops": [{"hop": 1, "between": ["A", "A"], "largest_moves": "F by 2.2 Å", "r2SCAN_energies_along_it_eV": [0.0, 0.32, 0.54, 0.45, 0.16, 0.0], "is_the_highest": true}], "a_sequence_of_hops_that_repeats": [1], "at_the_highest_saddle": "Nearest to the guest are 2 Ga at 2.05 Å, 2 O at 2.26 Å and 2 Ga at 2.53 Å."}, "r2SCAN_as_relaxed_by_sites_in_the_supercell_eV": {"90": 0.58, "240": 0.54, "90, for the larger cell's form and saddle": 0.58}, "structures": {"about": "The cells are the host's r²SCAN ones. The atoms are those within 4.5 Å of the guest, in Å from it, as r²SCAN relaxed them. The saddle needn't lie beside the lowest form.", "space_group": "C2/m (12)", "conventional_cell_ang": [[12.255, 0.0, 0.0], [0.0, 3.039, 0.0], [-1.386, 0.0, 5.64]], "supercell_ang": [[13.641, 0.0, -5.64], [-2.772, 9.117, 11.281], [-2.772, -9.117, 11.281]], "lowest_form": ["F 0.00 0.00 0.00", "Ga 1.19 -1.46 0.44", "Ga 1.19 1.46 0.44", "O -2.27 0.00 -0.04", "O 0.95 1.62 -1.40", "O 0.95 -1.62 -1.40", "O -0.13 1.59 1.83", "O -0.13 -1.59 1.83", "O 2.31 0.00 0.80", "Ga 1.14 0.00 -2.44", "Ga -2.05 1.53 1.11", "Ga -2.05 -1.53 1.11", "Ga -2.17 0.00 -1.86", "O -0.76 0.00 -3.10", "Ga -0.29 0.00 3.19", "O -2.17 0.00 2.52", "O -1.65 3.02 -0.08", "O -1.65 -3.02 -0.08", "O 3.07 0.00 -2.17", "O 2.21 -3.01 0.76", "O 2.21 3.01 0.76", "O 1.63 0.00 3.52", "O -3.10 1.55 -2.20", "O -3.10 -1.55 -2.20", "Ga -2.09 3.05 -1.86", "Ga -2.09 -3.05 -1.86", "Ga 1.18 3.08 -2.52", "Ga 1.18 -3.08 -2.52", "Ga 4.16 0.00 1.06", "O -3.98 1.60 0.87", "O -3.98 -1.60 0.88", "Ga -0.27 3.03 3.17", "Ga -0.27 -3.03 3.17", "O 1.29 1.52 -3.92", "O 1.29 -1.52 -3.92", "O -0.76 -3.05 -3.17", "O -0.76 3.05 -3.17"], "highest_saddle": ["F 0.00 0.00 0.00", "Ga 1.59 0.74 1.07", "Ga -1.59 -0.74 -1.07", "O -1.96 -0.86 0.75", "O 1.96 0.86 -0.75", "Ga 1.62 -0.75 -1.79", "Ga -1.62 0.75 1.79", "O -0.29 -0.76 -2.46", "O 0.29 0.76 2.46", "O 1.23 -2.29 -0.64", "O -1.23 2.29 0.64", "Ga 1.63 -2.28 1.15", "Ga -1.63 2.28 -1.15", "O 2.61 -0.77 1.45", "O -2.61 0.77 -1.45", "O 0.27 -2.27 2.43", "O -0.27 2.27 -2.43", "Ga -1.68 -2.35 1.85", "Ga 1.68 2.35 -1.85", "O 2.61 2.27 1.49", "O -2.61 -2.27 -1.49", "O 1.75 0.77 -3.27", "O -1.75 -0.77 3.27", "Ga 0.13 -0.76 3.86", "Ga -0.13 0.76 -3.86", "O 3.55 -0.85 -1.59", "O -3.55 0.85 1.59", "O -1.25 -3.81 0.63", "O 1.25 3.81 -0.63", "O 1.74 -2.29 -3.20", "O -1.74 2.29 3.20", "Ga -1.67 -3.80 -1.16", "Ga 1.67 3.80 1.16", "Ga -0.15 -2.27 -3.86", "Ga 0.15 2.27 3.86", "Ga 1.57 -3.80 -1.78", "Ga -1.57 3.80 1.79"]}, "warnings_in_any_run_including_those_set_aside": {"cutoff_below_recommended": "The cutoff of 420 eV is below the recommended 500 eV.", "neb_end_point": "The last end point is at least 0.158 eV higher than another geometry on the same side of the energy maximum, so the barrier from this end point is underestimated.", "lost_moment": "An atom or the cell lost its initial magnetic moment."}, "run_times": ["a first look at one charge, with several r²SCAN relaxations side by side, in our DFT code (91 atoms): 199 s on 16 vCPUs (AMD EPYC).", "a stretch of the search, which is many r²SCAN relaxations and elastic bands, in our DFT code, 2 runs (91 to 241 atoms): 2,692 to 2,916 s each on 16 vCPUs (AMD EPYC).", "r²SCAN single point, in our DFT code, 2 runs (91 atoms): 24 to 32 s each on 16 vCPUs (AMD EPYC).", "r²SCAN single point, at the higher cutoff and on the finer mesh, in our DFT code, 2 runs (241 atoms): 221 to 253 s each on 16 vCPUs (AMD EPYC).", "relaxations in r²SCAN and then in HSE06, in our DFT code (91 atoms): 87 s on 16 vCPUs (AMD EPYC).", "elastic bands in r²SCAN and then in HSE06, with their ends' relaxations, in our DFT code (91 atoms): 295 s on 16 vCPUs (AMD EPYC).", "HSE06 single point, in our DFT code (91 atoms): 72 s on 16 vCPUs (AMD EPYC).", "r²SCAN single points that test a closed shell against spin-polarised states, in our DFT code, 3 runs (91 to 241 atoms): 56 to 364 s each on 16 vCPUs (AMD EPYC)."]}